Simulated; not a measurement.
{"formula": "Cu2ZnGeSe4", "space_group": "I-4", "property": "relaxed structure and ground state", "method": {"name": "PBE0", "program": "dft", "in_general": "The crystal is relaxed with density functional theory in a plane-wave PAW code, using PBE0, a hybrid functional with a quarter of exact exchange, with spin. DFT starts from a learned potential's guess (PET-MAD or PET-OMat) where that lies near the starting structure, and from the starting structure too where the guess goes far. A few collinear magnetic orders are tried wherever a moment survives, and the relaxation keeps the starting symmetry unless such an order lowers it. All this is at 0 K, for perfectly ordered crystals, without zero-point energy, spin–orbit coupling, a Hubbard U or long-range dispersion forces. Here r²SCAN relaxes each crystal first and searches its magnetic orders. PBE0 then relaxes it again on a coarser k-mesh, and its energy is corrected to the usual mesh by the change that r²SCAN shows between the two. In HSE06, where we tested it, that leaves an error of about 2 meV per atom in an insulator, and up to 20 in a metal. Where both functionals give a crystal no moments and a gap of over 0.15 eV, and r²SCAN shows that the coarser mesh displaces its structure, that is corrected in the same way.", "caveats": ["PBE0 is meant for wide gaps. In our tests, those that it put under 5 eV were 0.5 eV too wide on average, though ZnO's and AgCl's were a little too narrow."]}, "values": {"volume_Å3_per_atom": 22.09, "density_g_per_cm3": 5.46, "formation_energy_eV_per_atom": -0.505, "band_gap_eV": 1.78, "least_direct_gap_eV": 1.78, "magnetic_order": "none"}, "structure": {"cell": {"a": 5.639, "c": 11.112}, "sites": [["Cu", "2a", 0, 0, 0], ["Cu", "2c", 0, 0.5, 0.25], ["Zn", "2b", 0, 0, 0.5], ["Ge", "2d", 0, 0.5, 0.75], ["Se", "8g", 0.2519, 0.242, 0.1266]], "relaxed_in": "PBE0", "starting_structure": "a calculated one from the Open Quantum Materials Database", "before_relaxation": {"space_group": "I-4", "cell": {"a": 5.679, "c": 11.235}, "sites": [["Cu", "2a", 0, 0, 0], ["Cu", "2c", 0, 0.5, 0.25], ["Zn", "2b", 0, 0, 0.5], ["Ge", "2d", 0, 0.5, 0.75], ["Se", "8g", 0.2434, 0.2463, 0.1252]]}}, "notes_on_the_results": {"notes": ["Relaxed Cu₂ZnGeSe₄: space group I-4, 8 atoms in the primitive cell, 22.09 Å³ per atom, 5.46 g/cm³", "Neighbours: Cu1 has 4 Se at 2.42 Å [CuSe₄ tetrahedron]. Cu2 has 4 Se at 2.45 Å [CuSe₄ tetrahedron]. Zn has 4 Se at 2.46 Å [ZnSe₄ tetrahedron]. Ge has 4 Se at 2.39 Å [GeSe₄ tetrahedron]. Se has 1 Ge at 2.39 Å, 2 Cu at 2.42 and 2.45 Å and 1 Zn at 2.46 Å. The shortest Cu–Cu distance is 3.96 Å, Cu–Zn 3.96 Å, Cu–Ge 3.96 Å and Zn–Ge 3.96 Å.", "Formation energy: −0.505 eV per atom, from fcc Cu (space group Fm-3m), hcp Zn (space group P6_3/mmc), Ge (space group Fd-3m) and trigonal Se (space group P3_121).", "Magnetism: no moments. No lower state with moments came from a search in r²SCAN, or from a start with high spins in PBE0.", "r²SCAN had relaxed the crystal to 21.77 Å³ per atom.", "Band gap (PBE0): 1.78 eV, direct, at Γ. On this structure r²SCAN's gap is 0.39 eV, and direct. PBE0 is meant for wide gaps. In our tests, those that it put under 5 eV were 0.5 eV too wide on average, though ZnO's and AgCl's were a little too narrow."]}, "run_times": {"this_calculation": ["The learned potential PET-MAD, first guess at the structure, which DFT may not use (8 atoms): 13 s on 4 vCPUs (AMD EPYC).", "r²SCAN single point, 7 runs (8 atoms): from 7 s (75 k-points, light settings) to 19 s (256 k-points) on 4 vCPUs (AMD EPYC), summing to 84 s.", "r²SCAN relaxation (8 atoms, 5×5×5 k-mesh, 5 steps): 16 s on 4 vCPUs (AMD EPYC).", "PBE0 single point, 3 runs (8 atoms): from 19 s (4×4×4 k-mesh) to 41 s (4×4×4 k-mesh, spin-polarised) on 16 vCPUs (AMD EPYC), summing to 80 s.", "PBE0 single point, 2 runs (8 atoms, 4×4×4 k-mesh): 32 s and 74 s (spin-polarised) on 16 vCPUs (AMD EPYC).", "PBEsol+U single point (8 atoms, 16 k-points, spin-polarised): 6 s on 4 vCPUs (AMD EPYC).", "PBE0 relaxation (8 atoms, 4×4×4 k-mesh, 5 steps): 51 s on 16 vCPUs (AMD EPYC).", "r²SCAN single point with band energies, 3 runs (8 atoms, 128 k-points): from 7 s (bands at 3 k-points) to 23 s (bands at 126 k-points) on 4 vCPUs (AMD EPYC), summing to 38 s.", "PBE0 single point with band energies (8 atoms, 5×5×5 k-mesh, bands at 1 k-point): 48 s on 16 vCPUs (AMD EPYC).", "Together these used 86 vCPU-minutes."]}}